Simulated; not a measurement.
{"formula": "NaYTe4O10", "space_group": "P4_2/nbc", "property": "relaxed structure and ground state", "method": {"name": "r²SCAN0", "program": "dft", "in_general": "The crystal is relaxed with density functional theory in a plane-wave PAW code, using r²SCAN0, a hybrid of r²SCAN with a quarter of exact exchange, with spin. DFT starts from a learned potential's guess (PET-MAD or PET-OMat) where that lies near the starting structure, and from the starting structure too where the guess goes far. A few collinear magnetic orders are tried wherever a moment survives, and the relaxation keeps the starting symmetry unless such an order lowers it. All this is at 0 K, for perfectly ordered crystals, without zero-point energy, spin–orbit coupling, a Hubbard U or long-range dispersion forces. Here r²SCAN relaxes each crystal first and searches its magnetic orders. r²SCAN0 then relaxes it again on a coarser k-mesh, and its energy is corrected to the usual mesh by the change that r²SCAN shows between the two. In HSE06, where we tested it, that leaves an error of about 2 meV per atom in an insulator, and up to 20 in a metal. Where both functionals give a crystal no moments and a gap of over 0.15 eV, and r²SCAN shows that the coarser mesh displaces its structure, that is corrected in the same way."}, "structure": {"origin_choice": 2, "cell": {"a": 8.942, "c": 13.318}, "sites": [["Na", "4c", 0.25, 0.25, 0.25], ["Y", "4a", 0.25, 0.25, 0], ["Te", "16k", 0.0348, 0.5574, 0.121], ["O", "8j", 0.5457, 0.5457, 0.25], ["O", "16k", 0.0307, 0.1227, 0.9477], ["O", "16k", 0.094, 0.1677, 0.3713]], "relaxed_in": "r²SCAN0", "starting_structure": "a measured one from the Crystallography Open Database", "before_relaxation": {"space_group": "P4_2/nbc", "origin_choice": 2, "cell": {"a": 8.934, "c": 13.485}, "sites": [["Na", "4c", 0.25, 0.25, 0.25], ["Y", "4a", 0.25, 0.25, 0], ["Te", "16k", 0.0348, 0.5557, 0.1218], ["O", "8j", 0.5466, 0.5466, 0.25], ["O", "16k", 0.03, 0.1254, 0.9464], ["O", "16k", 0.0924, 0.1694, 0.3716]]}}, "values": {"volume_Å3_per_atom": 16.64, "density_g_per_cm3": 4.88, "formation_energy_eV_per_atom": -1.659, "band_gap_eV": 5.68, "least_direct_gap_eV": 5.7, "magnetic_order": "none"}, "measured": ["Measured at 298 K: a = 8.934 Å and c = 13.485 Å (Kim et al., Inorganic Chemistry, 2014; COD 4341953). The relaxed volume is 1.1% smaller. In the measured cell, the relaxed fractional coordinates put every atom within 0.03 Å of its measured place."], "notes_on_the_results": {"notes": ["Relaxed NaYTe₄O₁₀: space group P4_2/nbc, 64 atoms in the primitive cell, 16.64 Å³ per atom, 4.88 g/cm³", "Neighbours: Na has 6 O (4 at 2.26 and 2 at 2.58 Å). Y has 8 O (4 at 2.33 and 4 at 2.37 Å). Te has 4 O (3 at 1.84 to 1.95 and 1 at 2.45 Å) [TeO₃ trigonal pyramid]. O1 has 2 Te at 1.95 Å (137° apart) and 1 Na at 2.58 Å. O2 has 2 Te at 1.85 and 2.45 Å and 1 Y at 2.37 Å. O3 has 1 Te at 1.84 Å, 1 Na at 2.26 Å and 1 Y at 2.33 Å. The shortest Na–Y distance is 3.33 Å.", "Formation energy: −1.659 eV per atom, from bcc Na (space group Im-3m), hcp Y (space group P6_3/mmc, antiferromagnetic in the lowest state that our search found in r²SCAN0, unlike the real metal), trigonal Te (space group P3_121) and O₂ molecules.", "Magnetism: no moments.", "r²SCAN had relaxed the crystal to 16.95 Å³ per atom.", "Band gap (r²SCAN0): 5.68 eV, indirect, from a point near k = (0, 0, 0.33) to Γ. At their nearest, the two edges' k-points lie 0.16 Å⁻¹ apart. The least direct gap is 5.70 eV, at Γ. On this structure r²SCAN's gap is 3.87 eV, and its least direct gap is 3.89 eV. Here k is in the reciprocal axes of the conventional cell."]}, "run_times": {"this_calculation": ["The learned potential PET-MAD, first guess at the structure, which DFT may not use (64 atoms): 19 s on 4 vCPUs (AMD EPYC).", "r²SCAN single point, 3 runs (64 atoms): from 17 s to 60 s (both of those: 36 k-points) on 16 vCPUs, summing to 1.7 min.", "r²SCAN single point (64 atoms, 4 k-points): 19 s on 4 vCPUs (AMD EPYC).", "r²SCAN relaxation (64 atoms, 8 k-points, 6 steps): 27 s on 16 vCPUs (AMD EPYC).", "r²SCAN0 relaxation (64 atoms, 4 k-points, 6 steps): 55 s on 32 vCPUs (AMD EPYC).", "r²SCAN single point with band energies, 3 runs (64 atoms, 8 k-points): from 14 s (bands at 6 k-points) to 48 s (bands at 15 k-points) on 16 vCPUs (AMD EPYC), summing to 80 s.", "r²SCAN0 single point with band energies (64 atoms, 8 k-points, bands at 1 k-point): 61 s on 32 vCPUs (AMD EPYC).", "Together these used 2.0 vCPU-hours."]}}